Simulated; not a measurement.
{"formula": "BaZn2Si2O7", "space_group": "Cmcm", "property": "point defect", "of": {"defect": "K on Ba's site"}, "method": {"name": "DD-RSH-CAM supercell at one k-point, with the atoms held where r²SCAN left them after a search in PBEsol, and corrected for its size", "program": "VASP 6.6.1, with our DFT code for the band gap and the permittivities, and pydefect 0.10.1 for the correction", "known_error": "Four deep acceptors' levels were 0.4 to 1.2 eV deeper than measured."}, "notes": ["Charges from +1 to −1 were calculated, in a supercell of 72 atoms whose images lie 10.1 Å apart. There, at one mean-value k-point, away from Γ, VASP relaxed seven defect structures with PBEsol, and then, with r²SCAN, the best at each charge that the defect held. A relaxation stops, often at its first step in the second functional, once it is predicted to gain under 4 meV more in the first or 8 meV in the second, and that gain is counted. One that runs out of steps may have up to 50 meV left. The size correction (after Kumagai and Oba) uses a static permittivity of 8.1 to 10.4 by axis.", "This K has no valence electron left to give once the defect's charge is −1, so at +1 the further holes are on the host's atoms, some of which may have formed a new bond. Only the nearest neighbours are listed, so longer bonds may be left out.", "The remaining notes are on the crystal's structure and ground state.", "The gap in r²SCAN is typically 20 to 30% too narrow, by our tests."], "caution": "Some of these results are doubtful; see the notes after them.", "values": {"host_band_gap_eV": 7.65, "stable_charges": [1, 0, -1], "further_charges_may_be_stable": true, "transition_levels": [{"charges": "+1/0", "above_valence_band_eV": 0.05, "below_conduction_band_eV": 7.6}, {"charges": "0/-1", "above_valence_band_eV": 2.27, "below_conduction_band_eV": 5.38}]}, "structure": {"cell": {"a": 12.96, "b": 7.838, "c": 6.625}, "sites": [["Ba", "4c", 0, 0.2335, 0.25], ["Zn", "8e", 0.2747, 0, 0], ["Si", "8g", 0.1187, 0.7962, 0.25], ["O", "4c", 0, 0.881, 0.25], ["O", "8g", 0.1929, 0.9663, 0.25], ["O", "16h", 0.1317, 0.3104, 0.5445]], "relaxed_in": "r²SCAN", "starting_structure": "a calculated one from the Materials Project"}, "ground_state": {"method": "r²SCAN", "program": "our DFT code", "energy_above_hull_meV_per_atom": 0, "magnetic_order": "none"}, "notes_on_the_results": {"notes": ["VASP then ran DD-RSH-CAM on three of the defect's structures and on the perfect cell, with the atoms held. Those are the states that were stable in r²SCAN or might become so, and the hybrid hasn't tested any other charge. The valence-band top is the perfect cell's highest level, moved by r²SCAN's step from its k-point to the true top, and the gap of 7.7 eV is DD-RSH-CAM's by our DFT code. DD-RSH-CAM's share of exact exchange falls from 100% at short range to 35% at long range, which is the inverse of the crystal's electronic permittivity, and is half way between at 0.3 Å.", "As the Fermi level rises through the gap, the defect's charge goes from +1 to 0, then −1. (+1/0) lies 0.05 eV above the valence-band top and 7.60 eV below the conduction-band bottom. (0/−1) lies 2.27 eV above the valence-band top and 5.38 eV below the conduction-band bottom.", "Counting from the valence-band top, the study from r²SCAN's energies, in HSE06's gap of 5.3 eV, has (0/−1) at 1.20 eV. That puts (0/−1) 4.07 eV below HSE06's conduction-band bottom. That study's energy at a charge of 0 isn't plain r²SCAN's, whose self-interaction tends to spread a carrier. The trapped hole's energy is taken from its orbital, as calculated in the same structure without that carrier.", "At a charge of −1, it has 5 O at 2.68 to 2.84 Å, where Ba had 5 O at 2.66 to 2.76 Å. At a charge of 0, with one unpaired electron and 85% of the atoms' spin on one O, it has 5 O at 2.64 to 2.84 Å, where Ba had 5 O at 2.66 to 2.76 Å. At a charge of +1, it has 5 O at 2.56 to 2.78 Å, where Ba had 5 O at 2.66 to 2.76 Å, and one O atom has moved 0.8 Å off its site.", "At a charge of +1, DD-RSH-CAM leaves a force of 2.0 eV/Å, net of any in the perfect cell, on an atom, so that state might gain up to some tenths of an eV by relaxing. With self-interaction taken out, the study in r²SCAN traps a hole 1.20 eV from the valence-band top, at a charge of 0. Methods can differ by half an eV or more on such a carrier, even on one structure.", "No starting structure put a second hole into the first one's distortion, so a state with two may lie lower than any here, which would deepen its level or add one.", "The level (+1/0) lies so near the valence-band top that the charge +1 may not be stable. In the study in r²SCAN, the last hole at a charge of +1 is bound hardly more deeply, if at all, than one that traps itself in the perfect crystal, which gains 0.54 eV with its self-interaction avoided. So it may belong or pass to the host, and that charge may not be stable. In our tests on nine oxides of Zn, Cd or main-group metals, DD-RSH-CAM's gap was always wider than the measured one, by 0.7 eV on average. So this gap may be too wide, and levels may lie nearer one edge or both than is given.", "The remaining notes are on the crystal's structure and ground state.", "The crystal's relaxation began in space group Cmc2_1 with 24 atoms in the primitive cell, and ended within 0.03 Å of the higher symmetry of space group Cmcm."]}, "run_times": {"this_property": ["Our DFT code, r²SCAN DFPT permittivity and Born charges with their ground state (24 atoms, 36 k-points, further k-points of its own for the field's response): 21 s on 16 vCPUs (AMD EPYC).", "Our DFT code, RPA@r²SCAN dielectric matrix at one q-point with its ground state (24 atoms, 2 k-points, 1,404 empty bands, 150 eV screening cutoff): 59 s on 16 vCPUs (AMD EPYC).", "Our DFT code, DD-RSH-CAM single point (24 atoms, 3×3×3 k-mesh): 50 s on 16 vCPUs (AMD EPYC).", "Our DFT code, DD-RSH-CAM's screened stand-in single point with band energies (24 atoms, 3×3×3 k-mesh, bands at 1 k-point): 74 s on 16 vCPUs (AMD EPYC).", "Our DFT code, r²SCAN single point (24 atoms, 36 k-points): 12 s on 4 vCPUs (AMD EPYC).", "Our DFT code, HSE06 single point with band energies (24 atoms, 3×3×3 k-mesh, bands at 1 k-point): 62 s on 16 vCPUs (AMD EPYC).", "Our DFT code, r²SCAN single point with band energies (24 atoms, 64 k-points, bands at 4 k-points): 19 s on 4 vCPUs (AMD EPYC).", "Our DFT code, r²SCAN DFPT Γ-point phonons, permittivity and Born charges with their ground state (24 atoms, 36 k-points, further k-points of its own for the field's response): 44 s on 16 vCPUs (AMD EPYC).", "pydefect, finite-size charge corrections, 16 runs: 2 to 5 s each on 4 vCPUs (AMD EPYC), summing to 46 s.", "Its runs, timed or not, include those on the perfect crystal, and the semilocal search for the defect's structures."]}}